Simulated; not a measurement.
{"formula": "CuNi2AsO6", "space_group": "R3", "property": "electronic permittivity and Born charges", "method": {"name": "HSE06 perturbation theory, with the ions held, on the structure from r²SCAN+U (U = 2.4 eV on Ni), in its magnetic order", "program": "dft", "known_error": "In our tests of HSE06 on 15 magnetic insulators, beside four in which it gave no value or didn't finish, the electronic permittivity was typically 6% from the measured one, and no crystal's mean error was much over 10%, except in two compounds of Eu, whose values were 20 and 51% too high."}, "notes": ["The indices and the reflectance, at normal incidence, hold well below the gap and above the vibrations, and the polarisability is by Clausius and Mossotti's relation. A single permittivity is a mean over directions, and the single index and the reflectance follow from the mean electronic permittivity. The principal indices are listed lowest first, and the birefringence is their spread.", "Tensors have x along a and y in the plane of a and b, and a Born tensor is that of the atom at its site's listed position, with a row for each direction of the field. An element's sites are numbered in the structure's order.", "The structure's stability wasn't tested in HSE06.", "The remaining notes are on the crystal's structure and ground state.", "r²SCAN binds monovalent Cu in oxides too weakly against divalent Cu and the metal, by about 0.1 eV for each Cu atom in our test against measurement. So it makes Cu₂O unstable against CuO and Cu, though the real one is stable.", "r²SCAN+U can choose the wrong magnetic order, or give one to a crystal that really has none."], "caution": "Some of these results are doubtful; see the notes after them.", "structure": {"cell": {"a": 4.969, "c": 13.418}, "sites": [["Cu", "3a", 0, 0, 0], ["Ni", "3a", 0, 0, 0.2027], ["Ni", "3a", 0, 0, 0.7102], ["As", "3a", 0, 0, 0.5066], ["O", "9b", 0.0107, 0.7124, 0.5994], ["O", "9b", 0.0356, 0.3349, 0.1075]], "relaxed_in": "r²SCAN+U (U = 2.4 eV on Ni)", "starting_structure": "a calculated one from the Alexandria database"}, "values": {"electronic_permittivity": 9.86, "refractive_index": 3.14, "principal_refractive_indices": [2.939, 3.236, 3.236], "birefringence": 0.297, "reflectance_below_the_gap": 0.267, "electronic_polarisability_Å3_per_formula_unit": 17.1, "electronic_permittivity_tensor": [[10.5, 0, 0], [0, 10.5, 0], [0, 0, 8.64]], "born_charges_e": [{"site": "Cu", "mean": 2.51, "tensor": [[2.13, -0.05, 0], [0.05, 2.13, 0], [0, 0, 3.28]]}, {"site": "Ni1", "mean": 2.1, "tensor": [[2.09, 0.01, 0], [-0.01, 2.09, 0], [0, 0, 2.13]]}, {"site": "Ni2", "mean": 1.93, "tensor": [[2.07, -0.25, 0], [0.25, 2.07, 0], [0, 0, 1.66]]}, {"site": "As", "mean": 6.44, "tensor": [[6.23, -3.39, 0], [3.39, 6.23, 0], [0, 0, 6.86]]}, {"site": "O1", "mean": -1.75, "tensor": [[-1.23, 1.27, -0.36], [-0.18, -2.0, 0.23], [-0.38, 0.37, -2.01]]}, {"site": "O2", "mean": -2.58, "tensor": [[-1.93, 0.74, -0.05], [-0.27, -3.17, -0.84], [-0.65, -1.03, -2.63]]}]}, "ground_state": {"method": "r²SCAN+U", "program": "dft", "energy_above_hull_meV_per_atom": 72, "magnetic_order": "antiferromagnetic"}, "notes_on_the_results": {"notes": ["Where the gap without exact exchange is narrow or closed, as it is here, HSE06's electronic permittivity can be far off.", "The remaining notes are on the crystal's structure and ground state.", "The crystal's relaxation began in space group P1 with 10 atoms in the primitive cell, and ended within 0.03 Å of the higher symmetry of space group R3.", "The crystal has moments on Cu, which has no U, and in our tests on such compounds the gap in r²SCAN+U was typically a third of HSE06's."]}, "run_times": {"this_property": ["HSE06 single point (20 atoms, 49 k-points, spin-polarised): 4.4 min on 16 vCPUs (Intel Xeon).", "HSE06 DFPT permittivity and Born charges with their ground state (20 atoms, 49 k-points, further k-points of its own for the field's response, spin-polarised): 9.8 min on 32 vCPUs (Intel Xeon).", "Together these used 6.4 vCPU-hours."]}}